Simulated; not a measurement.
{"film": "amorphous InGaZnO₄ (cooled at 270 K/ps)", "defect": "one added H", "series": "Added H atoms in amorphous InGaZnO₄ (cooled at 270 K/ps), from site to site", "method": "Plane-wave PAW DFT in our DFT code, at the one k-point (¼, ¼, ¼) and at the film's own fixed lattice. r²SCAN found the structures, with the middle of a smooth cutoff at 330 eV in the searches and then at 540 eV. HSE06, DD-PBE0 and HISS are single points at those structures, at 510 eV. DD-PBE0 has 1/ε∞ = 0.279 of exact exchange, by the film's calculated ε∞, and HISS is a double range-separated hybrid. An even number of electrons was relaxed without spin, and then tested for a lower magnetic state in r²SCAN, but in the hybrids only at saddles with a narrow gap. \"HSE06, relaxed\" is no single point, but has each structure converged again in HSE06. At each charge DFT relaxed starting structures about the site, and for a full shell that stayed there a learned potential proposed more. The lowest form at the site was taken, which needn't be the lowest in the cell. Where hops were searched, it then settled, step by step, into any lower minimum that it reaches with its electrons kept, either over less than 0.2 eV or, if that minimum is no hop away, by a way no higher than its lowest hop. Values are for the settled form unless they say otherwise. H was searched throughout one sphere, of radius 3.5 Å about an O, so its forms lie at different places. At +1 it's a hydroxyl. At −1 it was searched as H⁻ on metal, and separately as a hydroxyl beside two electrons that metals trap within 4.2 Å of the H, and a level takes the lower of those in each method unless it says otherwise. That second search mostly began by drawing two metals together as the O between them made way. It had no learned potential, hops or settling, so how fast its form arises is unknown, and charge 0 wasn't started from it. A hop moves an O or H by over 1.5 Å to another site, or changes what an H is bonded to. It keeps any trapped electrons at every minimum and saddle on its way, and in r²SCAN has a barrier back of at least 0.15 eV. Its barrier is r²SCAN's highest saddle over the start, with no zero-point energy or correction for images. Where it has several, those within 0.1 eV of that one were tested too, and some lower ones, as where its prefactor is large. Its rate adds the waiting time over any of them that lengthens the wait by a quarter or more in some method. An untested one may still be the slowest. A rate is along that one way, and counts no time in any minimum but the start. A hop's end may fall further. A single hop may be undone, so these aren't the activation energies of diffusion. Climbing-image nudged elastic bands (NEBs) ran towards the likeliest neighbouring minima. A saddle was sought at each hump, and any that converged was relaxed down both sides, until saddles, or NEBs with no hump, joined the two ends, or a few rounds had run. The lowest hops found are given, with each sort of end in turn. Rates are from harmonic transition-state theory with quantum modes and no thermal expansion, times Skodje and Truhlar's tunnelling factor for a parabolic barrier. A prefactor is one saddle's rate divided by exp(−barrier/kT), so it includes the zero-point energy, which the barrier leaves out. Every method's rate has r²SCAN's prefactor, in which any other mode within 15 cm⁻¹ of zero counts as 15. The modes are the whole cell's, at the lower cutoff. Structures and charges are r²SCAN's. In, Ga and Zn count as bonded to O within 2.65, 2.35 and 2.5 Å, and to H within 2.45, 2.2 and 2.25. A bond to O is broken or made if it passes that by 0.15 Å on both sides. Coordinates are in Å from the O, the vacant site, the H or the middle of two H.", "film's_making": "The film is modelled by 8 cubic, periodic and stoichiometric cells of 168 atoms, with no surface and no hydrogen of their own. A learned potential cooled each from a melt, at 270 K/ps from 1,900 to 700 K, at no pressure. r²SCAN relaxed the cells to zero pressure, though a cube keeps a shear stress of about 1 GPa, and aged them: it put a vacancy (neutral, and +2) or a proton at each O, or a hydride beside each metal atom, relaxed, undid that and relaxed again, and kept any form that was over 0.04 eV lower with no O–O or metal–metal bond. A wider search can still find lower ones. A sputtered or ALD film isn't made so, and its structure may differ.", "known_errors": "At 34 sites r²SCAN's search was repeated with twice the effort and another seed. Of their 50 lowest barriers, 37 stayed within 0.05 eV. The rest moved by a median of 24%, and three several-fold, mostly as the defect began in another form. At the full cutoff and with opposite finite differences, 12 hops' r²SCAN prefactors moved by 0.08 of a decade (root mean square; 20%), but the harmonic approximation itself wasn't tested. Converged again in cells eight times as large, in r²SCAN at the lower cutoff, 61 barriers moved by 0.10 eV (root mean square; 12% of their mean), and most where the defect rearranges the film widely. Nine more had saddles whose filled level lay over r²SCAN's conduction edge or within 0.3 eV of it, and at least four of those ionised. Even with their electrons kept at the defect, the nine fell by 25% on average (17% in HSE06 at those structures), and two by over 75%. At the same structures, 31 r²SCAN barriers differed in VASP by 0.05 eV (root mean square; 6%). Against the RPA at the same structures, 36 barriers of defects with H were on average 12% lower in r²SCAN, and 7 to 8% in HSE06 and DD-PBE0, while HISS's scattered by 12%. For 24 of bare vacancies, the root mean square difference was 5% in HSE06 and DD-PBE0, 10% in r²SCAN and 14% in HISS. ", "lab_check": "We found no measurement of single hops in a film, or of H⁻'s, so only H⁺'s long-range diffusion was tested. For H⁺ in crystalline In₂O₃, HSE06's diffusivity at 450 °C was 6 times the measured one, within our bar of 30 times, but its activation energy was 44% (0.21 eV) too high, which misses our bar of 25%. In amorphous InGaZnO₄, HSE06's diffusivity (a geometric mean of eight cells) was off from four measured ones by a factor of 12 (from the logarithms' root mean square), within the bar of 30, being about 12 times too low at 100 °C and 19 times too high at 400. Its activation energy was 54% (0.44 eV) over the slope through those four, which misses the bar of 25%, and the other methods' were 46 to 68% over. The search was widened after the first comparison, in which HSE06 had a factor of 14 and 61%. The four are from one study, by way of a later paper's figure, of films rich in H whose ratio we took to be 1:1:1, and don't lie on one line: deuterium's slope up to 200 °C is 0.89 eV, and H's from 300 °C is 1.29. In crystalline ZnO, where we set no bar as measured slopes disagree, HSE06's diffusivity at 300 °C was about 85 times two measured ones, which traps may lower. Models of films' anneals and transistors' drift that were built on like calculations have missed their tests against measurements.", "cell": {"atoms": "In24 Ga24 Zn24 O96", "side_Å": 12.91, "film's_density_g/cm³": 5.75}, "site": "cell 6, site 100, an O that was chosen at random, apart from its cell's others", "charges": [{"charge": "+1", "start": {"hydrogen_is": "a hydroxyl", "hydrogen": [{"nearest_O_Å": 0.971, "next_O_Å": 2.08, "between_those_O_Å": 2.78, "nearest_O's_metals": "Zn at 2.18 Å (5 O), In at 2.22 Å (6 O), Zn at 2.25 Å (5 O), In at 2.43 Å (6 O)", "Bader_charge_e": 0.58}]}, "search": "16 relaxations at neighbouring places, 59 NEBs and 64 saddles", "hops": [{"hop": "the proton moves to another O", "saddles_on_the_way": 3, "H_moves_Å": [2.21], "film's_change": {"furthest_move": "Zn by 1.44 Å", "move_over_0.5_Å": "3 Zn, 9 O and 4 In", "bonds_broken": "6 In–O, 1 Ga–O and 6 Zn–O", "bonds_made": "7 In–O and 1 Zn–O"}, "saddle": {"its_unstable_mode_moves_most": "H", "hydrogen": [{"nearest_O_Å": 1.18, "next_O_Å": 1.27, "between_those_O_Å": 2.45, "nearest_O's_metals": "In at 2.12 Å (4 O), In at 2.15 Å (5 O), Zn at 2.23 Å (4 O)", "Bader_charge_e": 0.61}], "atoms_within_3.5_Å_of_the_moving_H_xyz": "H 0.00 0.00 0.00; O -0.20 0.19 1.15; O 0.27 -0.20 -1.23; In 1.87 0.23 1.59; O 0.29 2.48 -0.09; Zn -1.32 2.09 0.81; In -0.10 1.69 -2.09; In -0.91 -1.68 1.94; O 0.15 -2.74 0.43; Zn -2.62 -0.37 -0.86; In 0.24 -2.26 -1.62; O -2.11 1.49 -1.24; Zn 2.23 0.03 -1.90; O 3.02 -0.27 -0.06; O -2.63 -1.53 0.78; O -2.05 -1.85 -2.09", "imaginary_wavenumber_cm⁻¹": 637}, "end": {"hydrogen_is": "a hydroxyl", "hydrogen": [{"nearest_O_Å": 0.998, "next_O_Å": 1.73, "between_those_O_Å": 2.72, "nearest_O's_metals": "Zn at 2.13 Å (5 O), In at 2.14 Å (6 O), In at 2.15 Å (6 O)", "Bader_charge_e": 0.61}]}, "end_over_the_start_eV": {"r²SCAN": 0.5, "HSE06": 0.41, "DD-PBE0": 0.41, "HISS": 0.33, "HSE06, relaxed": 0.42}, "barrier_eV": {"r²SCAN": 0.67, "HSE06": 0.6, "DD-PBE0": 0.62, "HISS": 0.61, "HSE06, relaxed": 0.62}, "barrier's_range_across_methods": {"eV": 0.07, "percent_of_their_mean": 11}, "zero-point_change_eV": -0.11, "rates": {"100 °C": {"prefactor_THz": 260.0, "log10_of_the_rate_per_second": {"r²SCAN": 5.3, "HSE06": 6.3, "DD-PBE0": 6.0, "HISS": 6.2, "HSE06, relaxed": 6.1}, "range_in_decades": 0.9, "H's_rate_over_D's": 3.8}, "250 °C": {"prefactor_THz": 94.0, "log10_of_the_rate_per_second": {"r²SCAN": 7.5, "HSE06": 8.2, "DD-PBE0": 8.0, "HISS": 8.1, "HSE06, relaxed": 8.0}, "range_in_decades": 0.7, "H's_rate_over_D's": 2.7}, "400 °C": {"prefactor_THz": 53.0, "log10_of_the_rate_per_second": {"r²SCAN": 8.7, "HSE06": 9.2, "DD-PBE0": 9.1, "HISS": 9.2, "HSE06, relaxed": 9.1}, "range_in_decades": 0.5, "H's_rate_over_D's": 2.2}}}, {"hop": "the proton moves to another O", "saddles_on_the_way": 4, "at_the_highest": "H turns on its O", "H_moves_Å": [3.84], "film's_change": {"furthest_move": "O by 1.11 Å", "move_over_0.5_Å": "5 O, 3 In and 1 Zn", "bonds_broken": "3 In–O, 1 Ga–O and 3 Zn–O", "bonds_made": "5 In–O and 1 Zn–O"}, "saddle": {"its_unstable_mode_moves_most": "H", "hydrogen": [{"nearest_O_Å": 0.971, "next_O_Å": 1.96, "between_those_O_Å": 2.8, "nearest_O's_metals": "Ga at 1.85 Å (4 O), Zn at 2.15 Å (5 O), In at 2.31 Å (5 O)", "Bader_charge_e": 0.61}], "atoms_within_3.5_Å_of_the_moving_H_xyz": "H 0.00 0.00 0.00; O 0.00 0.50 0.83; O -0.50 -1.69 -0.85; O 1.07 0.36 -1.69; In -1.03 -0.12 -2.14; Ga 0.87 2.13 0.90; In 0.92 -1.30 1.96; Zn 1.43 -1.57 -1.49; Zn -1.59 0.83 2.25; O 2.19 -1.86 0.36; O -1.14 -1.16 2.48; O -2.91 -0.24 -1.25; O 0.58 3.26 -0.51; O 2.55 1.74 1.44; O -1.25 1.86 -2.64; O -0.32 2.58 2.33", "imaginary_wavenumber_cm⁻¹": 246}, "end": {"hydrogen_is": "a hydroxyl", "hydrogen": [{"nearest_O_Å": 1.045, "next_O_Å": 1.42, "between_those_O_Å": 2.45, "nearest_O's_metals": "Ga at 1.84 Å (4 O), In at 2.21 Å (5 O)", "Bader_charge_e": 0.63}]}, "end_over_the_start_eV": {"r²SCAN": 0.57, "HSE06": 0.59, "DD-PBE0": 0.63, "HISS": 0.71, "HSE06, relaxed": 0.61}, "barrier_eV": {"r²SCAN": 0.82, "HSE06": 0.83, "DD-PBE0": 0.86, "HISS": 0.91, "HSE06, relaxed": 0.84}, "barrier's_range_across_methods": {"eV": 0.09, "percent_of_their_mean": 11}, "zero-point_change_eV": -0.04, "other_saddles_that_slow_it": [{"over_r²SCAN's_highest_eV": {"r²SCAN": 0.0, "HSE06": -0.01, "DD-PBE0": 0.0, "HISS": 0.01}, "imaginary_wavenumber_cm⁻¹": 41, "zero-point_change_eV": -0.04, "prefactor_THz": {"100 °C": 10.0, "250 °C": 8.1, "400 °C": 7.3}}, {"over_r²SCAN's_highest_eV": {"r²SCAN": -0.01, "HSE06": 0.0, "DD-PBE0": 0.01, "HISS": 0.02}, "imaginary_wavenumber_cm⁻¹": 91, "zero-point_change_eV": -0.04, "prefactor_THz": {"100 °C": 4.5, "250 °C": 3.5, "400 °C": 3.0}}], "rates": {"100 °C": {"prefactor_THz": 4.6, "log10_of_the_rate_per_second": {"r²SCAN": 1.2, "HSE06": 1.1, "DD-PBE0": 0.7, "HISS": -0.2, "HSE06, relaxed": 0.9}, "range_in_decades": 1.4, "H's_rate_over_D's": 1.2}, "250 °C": {"prefactor_THz": 3.7, "log10_of_the_rate_per_second": {"r²SCAN": 4.3, "HSE06": 4.2, "DD-PBE0": 3.9, "HISS": 3.3, "HSE06, relaxed": 4.1}, "range_in_decades": 1.0, "H's_rate_over_D's": 1.2}, "400 °C": {"prefactor_THz": 3.4, "log10_of_the_rate_per_second": {"r²SCAN": 6.0, "HSE06": 5.9, "DD-PBE0": 5.7, "HISS": 5.2, "HSE06, relaxed": 5.8}, "range_in_decades": 0.8, "H's_rate_over_D's": 1.2}}, "notes": ["Its rates, and H's over D's (in r²SCAN), count the other saddles given too, while the barrier and the prefactor beside them are those of r²SCAN's highest alone. A height over it is from single points at both saddles, as the search left them, with spin tested only at a narrow gap. Relaxed HSE06 takes HSE06's."]}, {"hop": "the proton moves to another O", "saddles_on_the_way": 3, "at_the_highest": "a rearrangement on the way", "H_moves_Å": [3.36], "film's_change": {"furthest_move": "O by 1.06 Å", "move_over_0.5_Å": "4 O, 1 Zn and 2 In", "bonds_broken": "1 In–O, 1 Ga–O and 2 Zn–O", "bonds_made": "4 In–O and 1 Zn–O"}, "saddle": {"its_unstable_mode_moves_most": "H", "hydrogen": [{"nearest_O_Å": 0.978, "next_O_Å": 2.13, "between_those_O_Å": 2.76, "nearest_O's_metals": "Ga at 1.91 Å (4 O), In at 2.16 Å (6 O)", "Bader_charge_e": 0.58}], "atoms_within_3.5_Å_of_the_moving_H_xyz": "H 0.00 0.00 0.00; O -0.41 -0.86 0.20; O 1.37 0.87 1.38; Ga -2.09 -0.17 0.78; In 1.24 -1.35 1.49; O -1.32 1.02 1.96; Zn -1.14 0.14 -2.40; O -2.56 0.29 -0.93; O 2.28 0.27 -1.61; O -0.29 1.83 -2.24; O -0.18 -1.52 -2.74; O 2.03 -2.45 -0.24; Zn 0.24 0.98 3.18; Zn 1.04 2.96 1.23; In 2.04 -1.69 -2.15; In 3.30 0.85 0.55", "imaginary_wavenumber_cm⁻¹": 53}, "end": {"hydrogen_is": "a hydroxyl", "hydrogen": [{"nearest_O_Å": 0.991, "next_O_Å": 1.73, "between_those_O_Å": 2.68, "nearest_O's_metals": "Ga at 1.93 Å (4 O), Zn at 2.18 Å (4 O), In at 2.20 Å (6 O)", "Bader_charge_e": 0.61}]}, "end_over_the_start_eV": {"r²SCAN": 0.27, "HSE06": 0.3, "DD-PBE0": 0.33, "HISS": 0.4, "HSE06, relaxed": 0.3}, "barrier_eV": {"r²SCAN": 0.86, "HSE06": 0.9, "DD-PBE0": 0.93, "HISS": 1.02, "HSE06, relaxed": 0.9}, "barrier's_range_across_methods": {"eV": 0.15, "percent_of_their_mean": 17}, "zero-point_change_eV": -0.04, "rates": {"100 °C": {"prefactor_THz": 4.9, "log10_of_the_rate_per_second": {"r²SCAN": 1.0, "HSE06": 0.5, "DD-PBE0": 0.2, "HISS": -1.0, "HSE06, relaxed": 0.5}, "range_in_decades": 2.1, "H's_rate_over_D's": 1.0}, "250 °C": {"prefactor_THz": 4.3, "log10_of_the_rate_per_second": {"r²SCAN": 4.3, "HSE06": 3.9, "DD-PBE0": 3.7, "HISS": 2.8, "HSE06, relaxed": 3.9}, "range_in_decades": 1.5, "H's_rate_over_D's": 1.0}, "400 °C": {"prefactor_THz": 4.1, "log10_of_the_rate_per_second": {"r²SCAN": 6.1, "HSE06": 5.9, "DD-PBE0": 5.7, "HISS": 5.0, "HSE06, relaxed": 5.8}, "range_in_decades": 1.2, "H's_rate_over_D's": 1.0}}}], "notes": ["The search ended while the defect was still finding lower forms, so few of this one's hops were tried."]}, {"charge": "−1", "start": {"hydrogen_is": "H on metal", "hydrogen": [{"nearest_O_Å": 2.519, "its_metals": "In at 1.75 Å (5 O), Zn at 1.99 Å (4 O)", "Bader_charge_e": -0.38}]}, "search": "22 relaxations at neighbouring places, 14 NEBs and 20 saddles", "ionising": "It can give electrons to the conduction band, as it becomes a hydroxyl. In r²SCAN the lowest such way found has its top 0.76 eV over the start. That is only an upper bound, and has no rate, since the band lies well over its true edge at this k-point. That way is lower than any hop that was found at this charge, so in r²SCAN it would probably ionise first.", "hops": [{"hop": "H moves among the metals", "saddles_on_the_way": 2, "H_moves_Å": [1.94], "film's_change": {"furthest_move": "O by 2.01 Å", "move_over_0.5_Å": "4 O, 1 Ga and 3 In", "bonds_broken": "3 In–O and 2 Ga–O", "bonds_made": "4 In–O and 2 Ga–O"}, "saddle": {"its_unstable_mode_moves_most": "O", "hydrogen": [{"nearest_O_Å": 2.221, "its_metals": "In at 1.68 Å (3 O)", "Bader_charge_e": -0.3}], "moving_O's_metals": "Zn at 1.84 Å (4 O), Zn at 1.85 Å (4 O), In at 2.04 Å (5 O)", "atoms_within_3.5_Å_of_the_moving_O_xyz": "O 0.00 0.00 0.00; Zn -1.10 0.71 -1.30; Zn 1.43 0.87 0.79; In 0.64 -1.89 -0.42; H -1.01 1.64 1.09; O 2.53 -0.84 0.21; O -1.04 -2.09 -1.58; O -2.92 0.34 -0.68; O -0.07 -2.83 1.25; In -1.86 0.95 2.37; O -1.21 2.71 -1.21; O 1.22 1.38 2.63; O 2.69 1.88 -0.22; O -0.92 0.37 -3.25", "imaginary_wavenumber_cm⁻¹": 75}, "end": {"hydrogen_is": "H on metal", "hydrogen": [{"nearest_O_Å": 2.344, "its_metals": "Ga at 1.70 Å (4 O), In at 1.74 Å (4 O)", "Bader_charge_e": -0.43}]}, "end_over_the_start_eV": {"r²SCAN": 0.58, "HSE06": 0.62, "DD-PBE0": 0.66, "HISS": 0.76, "HSE06, relaxed": 0.63}, "barrier_eV": {"r²SCAN": 0.83, "HSE06": 0.74, "DD-PBE0": 0.75, "HISS": 0.7, "HSE06, relaxed": 0.76}, "barrier's_range_across_methods": {"eV": 0.13, "percent_of_their_mean": 17}, "zero-point_change_eV": 0.02, "rates": {"100 °C": {"prefactor_THz": 5.8, "log10_of_the_rate_per_second": {"r²SCAN": 1.5, "HSE06": 2.7, "DD-PBE0": 2.6, "HISS": 3.2, "HSE06, relaxed": 2.5}, "range_in_decades": 1.7, "H's_rate_over_D's": 0.9}, "250 °C": {"prefactor_THz": 7.4, "log10_of_the_rate_per_second": {"r²SCAN": 4.9, "HSE06": 5.7, "DD-PBE0": 5.6, "HISS": 6.1, "HSE06, relaxed": 5.5}, "range_in_decades": 1.2, "H's_rate_over_D's": 0.9}, "400 °C": {"prefactor_THz": 8.3, "log10_of_the_rate_per_second": {"r²SCAN": 6.7, "HSE06": 7.4, "DD-PBE0": 7.3, "HISS": 7.6, "HSE06, relaxed": 7.2}, "range_in_decades": 0.9, "H's_rate_over_D's": 0.9}}, "notes": ["In HISS there is little or no barrier back, so the end wouldn't last."]}, {"hop": "from H on metal to a hydroxyl", "saddles_on_the_way": 1, "H_moves_Å": [2.65], "film's_change": {"furthest_move": "In by 0.59 Å", "move_over_0.5_Å": "1 In", "bonds_broken": "1 In–O"}, "saddle": {"its_unstable_mode_moves_most": "H", "hydrogen": [{"nearest_O_Å": 1.499, "its_metals": "In at 1.80 Å (3 O), Zn at 2.18 Å (5 O)", "Bader_charge_e": 0.01}], "atoms_within_3.5_Å_of_the_moving_H_xyz": "H 0.00 0.00 0.00; O -0.92 -0.05 -1.18; In 0.29 0.56 1.68; Zn 0.87 0.15 -1.99; O -0.95 2.51 0.33; In -1.15 -2.09 -1.45; In -1.35 1.96 -1.68; O 0.74 2.14 -1.90; O -1.08 -2.72 0.52; O -1.71 0.75 2.33; O 0.86 -2.14 -1.96; O 2.72 -0.07 -1.66; O 0.19 -1.35 2.91; In -1.99 -1.52 2.18", "imaginary_wavenumber_cm⁻¹": 894}, "end": {"hydrogen_is": "a hydroxyl", "hydrogen": [{"nearest_O_Å": 0.975, "next_O_Å": 2.32, "between_those_O_Å": 2.83, "nearest_O's_metals": "Zn at 2.13 Å (5 O), In at 2.15 Å (5 O), In at 2.19 Å (6 O)", "Bader_charge_e": 0.57}], "trapped_electrons": {"of_the_highest_filled_level": "In with 3 O has 33% (and gains 0.99 e)"}}, "end_over_the_start_eV": {"r²SCAN": 0.18, "HSE06": 0.16, "DD-PBE0": 0.2, "HISS": 0.32, "HSE06, relaxed": 0.15}, "barrier_eV": {"r²SCAN": 0.96, "HSE06": 0.99, "DD-PBE0": 1.02, "HISS": 1.1, "HSE06, relaxed": 0.99}, "barrier's_range_across_methods": {"eV": 0.14, "percent_of_their_mean": 14}, "zero-point_change_eV": -0.05, "rates": {"100 °C": {"prefactor_THz": 95.0, "log10_of_the_rate_per_second": {"r²SCAN": 1.0, "HSE06": 0.6, "DD-PBE0": 0.2, "HISS": -0.9, "HSE06, relaxed": 0.6}, "range_in_decades": 1.9, "H's_rate_over_D's": 2.2}, "250 °C": {"prefactor_THz": 58.0, "log10_of_the_rate_per_second": {"r²SCAN": 4.5, "HSE06": 4.3, "DD-PBE0": 4.0, "HISS": 3.1, "HSE06, relaxed": 4.2}, "range_in_decades": 1.4, "H's_rate_over_D's": 1.7}, "400 °C": {"prefactor_THz": 47.0, "log10_of_the_rate_per_second": {"r²SCAN": 6.5, "HSE06": 6.3, "DD-PBE0": 6.1, "HISS": 5.4, "HSE06, relaxed": 6.2}, "range_in_decades": 1.1, "H's_rate_over_D's": 1.6}}, "notes": ["At the end, in r²SCAN, the highest filled level lies over the conduction edge or within 0.3 eV of it, so in a larger cell the band may take its electrons."]}]}], "note_on_the_runs": "A run of rough relaxations has up to four, with the time of all and the steps of the longest.", "run_times": ["rough r²SCAN relaxations of a search, in our DFT code, 10 runs (169 atoms): 206 to 517 s each on 8 vCPUs (AMD EPYC, Intel Xeon).", "rough r²SCAN bands, with their saddles and descents, in our DFT code, 73 runs (169 atoms): 128 to 4,297 s each on 8 vCPUs (AMD EPYC, Intel Xeon).", "r²SCAN saddle search and single point, in our DFT code, 6 runs (169 atoms): 200 to 312 s each on 8 vCPUs (AMD EPYC).", "single points in HSE06, DD-PBE0, HISS, with the search for lower states, in our DFT code, 9 runs (169 atoms): 43 to 82 s each on one H200.", "HSE06 saddle search and single point, in our DFT code, 4 runs (169 atoms): 27 to 48 s each on one H200.", "r²SCAN relaxation and single point, in our DFT code, 5 runs (169 atoms): 192 to 248 s each on 8 vCPUs (AMD EPYC).", "HSE06 relaxation and single point, in our DFT code, 5 runs (169 atoms): 20 to 23 s each on one H200.", "the whole cell's rough r²SCAN force constants, by finite differences, in our DFT code, 4 runs (169 atoms): 185 to 201 s each on one H100.", "the whole cell's rough r²SCAN force constants, by finite differences, in our DFT code, 5 runs (169 atoms): 176 to 410 s each on one H200.", "single points in HSE06, DD-PBE0, HISS, with the search for lower states, in our DFT code (169 atoms): 44 s on one H100.", "HSE06 saddle search and single point, in our DFT code (169 atoms): 33 s on one H100.", "single points in r²SCAN, HSE06, DD-PBE0, HISS, with the search for lower states, in our DFT code, 3 runs (169 atoms): 45 to 76 s each on one H100."]}